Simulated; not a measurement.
{"formula": "BSeF", "space_group": "C2/m", "property": "refractive index and optical absorption", "method": {"name": "r²SCAN+rVV10 by independent particles, moved to HSE06's gap, without excitons, local fields, phonons or spin–orbit coupling", "program": "dft", "known_error": "In our tests on 54 crystals with direct gaps over 1.2 eV, it missed the refractive index measured below the gap by 3% on average, while Abbe numbers were about a quarter too high, and absorption near the edge was often only half the measured."}, "notes": ["Local fields would lower the index and the absorption most for light polarised perpendicular to its chains.", "The onsets share the error of HSE06's gap. In our tests on 150 semiconductors to which it gave 1 to 4 eV, HSE06 missed the measured gap by 0.3 eV on average, and was up to about 1 eV too narrow in ionic ones.", "Coordinates of k are in the reciprocal axes of the conventional cell.", "The remaining notes are on the crystal's structure and ground state.", "The gap in r²SCAN+rVV10 is typically 20 to 30% too narrow, by our tests."], "caution": "Some of these results are doubtful; see the notes after them.", "values": {"refractive_index_at_long_wavelengths": 2.06, "electronic_permittivity": 4.23, "refractive_index_at_589_nm": 2.12, "refractive_index_at_589_nm_by_polarisation": {"at 44° from c": 1.9, "at 43° from a": 2.07, "along b": 2.37}, "birefringence_at_long_wavelengths": 0.403, "birefringence_at_589_nm": 0.47, "abbe_number": 23, "onset_of_direct_absorption_at_1_per_μm_eV": 3.69, "onset_above_band_gap_eV": 0.85, "onset_of_direct_absorption_at_10_per_μm_eV": 4.84, "direct_absorption_at_589_nm_per_μm": 0, "efficiency_of_an_ideal_solar_cell_0.5_μm_thick_by_direct_absorption_percent": 1.5}, "structure": {"cell": {"a": 11.81, "b": 3.273, "c": 5.052, "beta": 90.97}, "sites": [["B", "4i", 0.1597, 0, 0.4457], ["Se", "4i", 0.3286, 0, 0.2943], ["F", "4i", 0.074, 0, 0.2697]], "relaxed_in": "r²SCAN+rVV10", "starting_structure": "a calculated one from the Alexandria database"}, "ground_state": {"method": "r²SCAN+rVV10", "program": "dft", "energy_above_hull_meV_per_atom": 88, "magnetic_order": "none"}, "notes_on_the_results": {"notes": ["Every transition is moved up by 0.65 eV, which makes the least direct gap 3.06 eV, as in HSE06. The band gap in HSE06 is 2.84 eV, and without phonons nothing is absorbed between the two.", "The transition across r²SCAN+rVV10's least direct gap, at a point near k = (0.67, 0, −0.5), is weak: its Kane energy 2|p|²/m is 0.03 eV, as a mean over polarisations. The first transition at that point whose mean Kane energy is 1 eV or more lies 1.77 eV higher.", "Direct absorption that is under 1 per μm, but can still matter in a thick piece, begins at the least direct gap of 3.06 eV.", "Some polarisation reaches 1 per μm at 3.14 eV, but from 3.45 to 3.64 eV none does, and only at 5.18 eV do they all. The first polarisation lies along b and the last at 30° from a, 90° apart. In between, the strongest absorption falls back to 0.69 per μm, at 3.60 eV.", "Up to 10 eV, the mean ε₂, smoothed by 0.1 eV, has peaks of 0.37 at 4.0 eV, 6.3 at 6.6 eV and 8.5 at 9.0 eV.", "Sunlight (AM1.5G) offers 2.8 mA/cm² above the band gap of 2.84 eV, of which a film 500 nm thick on a mirror, with no reflection at its front, absorbs 0.6 by direct transitions. With only the radiative loss of a perfect absorber with that gap, a film's efficiency would be 1.5%.", "A weaker band lies below the main absorption, and the onset at 1 per μm may be either's.", "The remaining notes are on the crystal's structure and ground state.", "The crystal's relaxation began in space group P-1 with 6 atoms in the primitive cell, and ended within 0.03 Å of the higher symmetry of space group C2/m."]}, "run_times": {"this_property": ["HSE06 single point with band energies (6 atoms, 108 k-points, bands at 7 k-points): 11 s on 16 vCPUs (AMD EPYC).", "r²SCAN+rVV10 single point with independent-particle optics, 2 runs (6 atoms, 162 k-points): 13 s (1 k-point for the optics, 10 empty bands) and 3.4 min (21 empty bands, k·p interpolation between the k-points) on 4 vCPUs (AMD EPYC).", "Together these used 17 vCPU-minutes."]}}